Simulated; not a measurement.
{"formula": "LaFe4Si", "space_group": "Cmmm", "property": "magnetocrystalline anisotropy and orbital moments", "method": {"name": "r²SCAN with spin–orbit coupling, in the projected form, by second variation, summed by tetrahedra, without the spins' canting", "program": "dft", "known_error": "On 20 ferromagnetic metals in our tests, given their measured structures and orders, it had the measured easy direction for 16 and the anisotropy constant within a factor of two for 10, but another order can reverse its sign. r²SCAN has no unique form for spins that can tilt. On 60 random magnets with small cells, in the DFT code but with smearing, older PAW data and coarser k-meshes, the spin–orbit part in its multicollinear form, which we trust less, differed from the projected form's by a median of 21%, and had the other sign for 6."}, "notes": ["In the calculated order, spins are parallel out to 2.95 Å, and opposed in all of the Fe2–Fe2 pairs at 3.06 Å and in none of the Fe1–Fe1 pairs at 4.03 Å. An element's sites are numbered as they come in the structure. The real crystal's pattern can be another.", "The anisotropy is for 0 K, and includes the dipolar energy. We haven't tested the orbital moments against measurements.", "The remaining notes are on the crystal's structure and ground state.", "r²SCAN puts the magnetic metals Cr, Fe and Co too low in energy beside many of their compounds, so one that has been made can seem unstable, most of all where that element is among its competing phases.", "r²SCAN can give a metal moments that are too large, or that the real one lacks, and can choose the wrong order."], "values": {"anisotropy_constant_MJ_per_m3": 0.79, "anisotropy_energy_meV_per_magnetic_atom": 0.11, "easy_axis": "b", "hard_axis": "c", "direction_is_clear_of_the_k_point_error": true, "orbital_moments_μB": {"spins along b": {"Fe1": 0.056, "Fe2": 0.049}, "spins along a": {"Fe1": 0.048, "Fe2": 0.045}}}, "structure": {"cell": {"a": 5.167, "b": 8.967, "c": 4.027}, "sites": [["La", "2a", 0, 0, 0], ["Fe", "4f", 0.25, 0.25, 0.5], ["Fe", "4i", 0, 0.3292, 0], ["Si", "2c", 0.5, 0, 0.5]], "relaxed_in": "r²SCAN", "starting_structure": "a guess, made by putting other elements into another crystal's structure, and relaxing or resizing it with learned potentials"}, "ground_state": {"method": "r²SCAN", "program": "dft", "energy_above_hull_meV_per_atom": 144, "magnetic_order": "antiferromagnetic"}, "notes_on_the_results": {"notes": ["Spin–orbit coupling is added to the collinear state by second variation. In r²SCAN the spin moments within atomic spheres are Fe1 ±2.62, Fe2 ±2.65 μB.", "The easiest direction is b. Spins along a cost 0.114 meV per magnetic atom more, and along c, the hardest, 0.314. The barrier between the first two is K = 0.79 MJ/m³, to within about 0.02 from the k-points and how they are summed.", "In meV per magnetic atom, the energy along a less that along b is made of +0.261 from spin–orbit coupling in second variation with smearing, −0.006 from removing the smearing and −0.141 from the dipolar fields between the atoms (without a sample's shape). Half the change in each element's spin–orbit energy is La −0.016, Fe +0.268, Si +0.002. That splits what two elements cause together equally between them, and would add up to the first part if second order were exact.", "Orbital moments are means over a site's atoms, projected on orthogonalised (Löwdin) atomic orbitals, in second variation, and positive where parallel to the atom's spin.", "The dipolar part is summed over the spin density of the run without spin–orbit coupling. It leaves out each atom's field on itself, taking an atom to be all the points that lie nearest to it. With touching spheres as the atoms, it would be −0.140 meV per magnetic atom, in place of −0.141.", "In its projected form, r²SCAN sees the spin density only along the direction that is being tested, so a tilt of the spins away from that direction has no exchange field. Symmetry lets the spins cant when they lie along some of these directions. The projected form leaves out the energy of that canting, which can exceed the whole anisotropy, and reverse its sign.", "The finest k-mesh has 1,728 points. The directions' energies are summed on it by tetrahedra, which have no smearing but converge more slowly with the k-mesh. The density, the spin and orbital moments and the elements' shares have a Gaussian smearing of 0.1 eV. The PAW data and the cutoff, of 561 eV, are the defaults of the DFT code."]}, "run_times": {"this_property": ["r²SCAN single point (12 atoms, 216 k-points, spin-polarised): 39 s on 4 vCPUs (Intel Xeon).", "NumPy and SciPy, dipolar sum over the spin density: 6 s on 4 vCPUs (Intel Xeon).", "r²SCAN single point with force-theorem magnetic anisotropy, continued from the converged state (12 atoms, 216 k-points, 1,728-point k-mesh for the non-self-consistent bands, spin-polarised): 9.8 min on 4 vCPUs (Intel Xeon).", "Together these used 42 vCPU-minutes."]}}